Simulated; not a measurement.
{"formula": "KYCdTe3", "space_group": "Cmcm", "property": "Bader charges", "method": {"name": "r²SCAN+rVV10, with Bader's analysis of the density", "program": "our DFT code", "known_error": "In our tests on over 100 crystals, our DFT code's and VASP's mean charges of an element differed by 0.01 e in the median, and by about 0.3 e at most, in perchlorates, where our DFT code's match a calculation with all the electrons."}, "notes": ["Sites are numbered by element in the order of the structure's list, and are given only where an element's atoms differ by 0.05 e or more.", "A Bader charge is not an oxidation state: in a salt it's usually smaller, and in an alloy it also counts how the atoms share the space.", "Our own script averages the atoms' charges, and gives any maximum of the density on a bond between two like atoms of a non-metal or metalloid to those atoms.", "The values leave out spin–orbit coupling.", "The remaining notes are on the crystal's structure and ground state.", "The gap in r²SCAN+rVV10 is typically 20 to 30% too narrow, by our tests.", "With spin–orbit coupling a gap in r²SCAN+rVV10 is usually too narrow, so it needn't be nearer the real one than the gap without."], "structure": {"cell": {"a": 4.459, "b": 15.508, "c": 11.724}, "sites": [["K", "4c", 0, 0.2449, 0.25], ["Y", "4a", 0, 0, 0], ["Cd", "4c", 0, 0.5365, 0.25], ["Te", "4c", 0, 0.9226, 0.25], ["Te", "8f", 0, 0.3658, 0.5508]], "relaxed_in": "r²SCAN+rVV10", "starting_structure": "a calculated one from the Alexandria database"}, "values": {"mean_charges_e": {"K": 0.82, "Y": 1.88, "Cd": 0.45, "Te": -1.05}, "charges_of_unlike_sites_e": {"Te1": -1.0, "Te2": -1.07}, "mean_basin_volumes_Å3": {"K": 22.8, "Y": 16.6, "Cd": 22.0, "Te": 47.1}}, "ground_state": {"method": "r²SCAN+rVV10", "program": "our DFT code", "energy_above_hull_meV_per_atom": 23, "magnetic_order": "none"}, "run_times": {"this_property": ["Our DFT code, r²SCAN+rVV10 single point with Bader charges (12 atoms, 120 k-points): 64 s on 4 vCPUs (Intel Xeon)."]}}